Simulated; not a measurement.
{"formula": "Sc2Al", "space_group": "P6_3/mmc", "property": "a calculation that gave no result", "of": {"calculation": "magnetocrystalline anisotropy", "settings": {"functional": "r2SCAN", "self-consistent": false}}, "method": {"name": "magnetocrystalline anisotropy, for the crystal as relaxed in r²SCAN", "program": "dft"}, "caution": "The crystal's structure or ground state is in some doubt; see the notes after the results.", "structure": {"cell": {"a": 4.89, "c": 6.166}, "sites": [["Sc", "2a", 0, 0, 0], ["Sc", "2c", "1/3", "2/3", 0.25], ["Al", "2d", "1/3", "2/3", 0.75]], "relaxed_in": "r²SCAN", "starting_structure": "a calculated one from the Materials Project"}, "ground_state": {"method": "r²SCAN", "program": "dft", "energy_above_hull_meV_per_atom": 0, "magnetic_order": "ferromagnetic"}, "notes_on_the_results": {"notes": ["The anisotropy is not settled, since the spins' response to spin–orbit coupling could not be solved.", "The remaining notes are on the crystal's structure and ground state.", "DFT often gives a metal weak moments that the real one lacks, so this one's may not be real."]}, "run_times": {"this_calculation": ["r²SCAN single point with force-theorem magnetic anisotropy, stopped by an error (6 atoms, 384 k-points, spin-polarised): 18 s on 16 vCPUs (AMD EPYC)."]}}